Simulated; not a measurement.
{"formula": "Ca3Mg2Sn4", "space_group": "C2/m", "property": "plasma frequency and Fermi velocity", "method": {"name": "r²SCAN", "program": "The DFT code and BoltzTraP2 26.3.1", "known_error": "In our tests on 28 metals, its plasma frequencies missed the measured ones by 13% in the median and were mostly too high, most of all in the magnets Fe and FeSn, at 1.7 and 2.6 times the measured."}, "notes": ["BoltzTraP2 interpolated the bands from 262 irreducible k-points. The sums over the Fermi surface are at 300 K, without spin–orbit coupling. The plasma frequency is Drude's, unscreened. All electrons are taken to have one mean free path λ, which isn't calculated. Correlations that make electrons heavier are left out."], "values": {"plasma_frequency_eV": 2.46, "rms_fermi_velocity_1e5_m_per_s": 5.64, "resistivity_times_mean_free_path_1e-16_ohm_m2": 47.5, "lowest_plasma_frequency_eV": 1.57, "highest_plasma_frequency_eV": 2.92, "resistivity_times_mean_free_path_along_best_axis_1e-16_ohm_m2": 35.5, "resistivity_times_mean_free_path_along_worst_axis_1e-16_ohm_m2": 104}, "structure": {"cell": {"a": 12.593, "b": 4.616, "c": 9.121, "beta": 107.09}, "sites": [["Ca", "2a", 0, 0, 0], ["Ca", "4i", 0.3896, 0, 0.2991], ["Mg", "4i", 0.3004, 0, 0.6252], ["Sn", "4i", 0.0735, 0, 0.3972], ["Sn", "4i", 0.296, 0, 0.9362]], "relaxed_in": "r²SCAN", "starting_structure": "a calculated one from the Alexandria database"}, "ground_state": {"method": "r²SCAN", "program": "dft", "energy_above_hull_meV_per_atom": 43, "magnetic_order": "none"}, "notes_on_the_results": {"notes": ["The plasma frequency is 2.92 eV along [10−1], 2.67 along b and 1.57 at 18° from [101], with a root mean square of 2.46. On their own k-mesh, these sums have 0.20 states per eV and atom at the Fermi level.", "The resistivity times λ is 35.5 × 10⁻¹⁶ Ω m² along [10−1], 39.4 along b and 104 at 19° from [101], with a harmonic mean of 47.5."]}, "run_times": {"this_property": ["r²SCAN single point with band energies, 3 runs (9 atoms, 200 k-points): from 11 s (bands at 86 k-points) to 18 s (bands at 320 k-points) on 16 vCPUs (AMD EPYC), summing to 43 s.", "BoltzTraP2, band interpolation and Boltzmann transport, 2 runs (9 atoms, 4 bands): 3 s (86 irreducible k-points) and 3 s (262 irreducible k-points) on 4 vCPUs (AMD EPYC).", "Together these used 12 vCPU-minutes."]}}